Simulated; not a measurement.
{"formula": "KCu2TaSe4", "space_group": "Ama2", "property": "dielectric response", "method": {"name": "r²SCAN perturbation theory for the field, and r²SCAN+rVV10 finite displacements for the vibrations, at 0 K", "program": "dft", "known_error": "In our tests against measurements, in r²SCAN, electronic permittivities over 5, in transition metals' compounds, were typically 16% too high (12 crystals), and static ones under 20 in those compounds were 13% off (10, mostly measured at room temperature)."}, "notes": ["Our six compounds of Cu had electronic permittivities 15 to 38% too high.", "The indices and the reflectance, at normal incidence, hold well below the gap and above the vibrations, and the polarisability is by Clausius and Mossotti's relation. A single permittivity is a mean over directions, and the single index and the reflectance follow from the mean electronic permittivity. The principal indices are listed lowest first, and the birefringence is their spread.", "Tensors have x along a and y in the plane of a and b, and a Born tensor is that of the atom at its site's listed position, with a row for each direction of the field. An element's sites are numbered in the structure's order.", "The listed frequencies are harmonic, at Γ and transverse, with each degenerate set given once. Stability away from Γ wasn't calculated.", "The static permittivity is for a cell that keeps its shape, so it leaves out any part from a piezoelectric strain.", "The values leave out spin–orbit coupling.", "The remaining notes are on the crystal's structure and ground state.", "r²SCAN+rVV10 puts Cu's and Ag's filled d levels too high, so such a compound's gap is typically 0.6 to 1.1 eV too narrow, and can close."], "values": {"static_permittivity": 10.0, "electronic_permittivity": 5.57, "ionic_permittivity": 4.45, "refractive_index": 2.36, "principal_refractive_indices": [2.276, 2.328, 2.472], "birefringence": 0.196, "reflectance_below_the_gap": 0.164, "electronic_polarisability_Å3_per_formula_unit": 29.2, "static_permittivity_tensor": [[13.7, 0, 0], [0, 8.06, 0], [0, 0, 8.25]], "electronic_permittivity_tensor": [[5.42, 0, 0], [0, 5.18, 0], [0, 0, 6.11]], "born_charges_e": [{"site": "K", "mean": 1.48, "tensor": [[1.45, 0, 0], [0, 1.64, 0], [0, -0.01, 1.36]]}, {"site": "Cu1", "mean": 0.26, "tensor": [[0.18, 0.14, 0], [0.09, 0.14, 0], [0, 0, 0.47]]}, {"site": "Cu2", "mean": 0.25, "tensor": [[0.38, 0, 0], [0, 0.37, -0.07], [0, -0.03, -0.01]]}, {"site": "Ta", "mean": 1.86, "tensor": [[1.5, 0, 0], [0, 1.38, 0.51], [0, 0.69, 2.71]]}, {"site": "Se1", "mean": -1.27, "tensor": [[-0.32, 0, 0], [0, -1.93, -0.64], [0, -1.18, -1.55]]}, {"site": "Se2", "mean": -0.68, "tensor": [[-0.25, 0, 0], [0, -1.11, 0.52], [0, 0.63, -0.69]]}, {"site": "Se3", "mean": -0.95, "tensor": [[-1.47, -0.04, -0.51], [0.08, -0.25, -0.1], [-0.89, -0.23, -1.14]]}], "infrared_active_frequencies_cm-1": [34, 45, 47, 62, 70, 71, 73, 78, 84, 85, 87, 91, 112, 118, 121, 136, 140, 142, 153, 157, 161, 167, 171, 182, 185, 190, 195, 195, 196, 253, 256, 280, 280, 286, 290, 293], "permittivity_that_each_adds": [1.2, 0.03, 1.46, 0.0, 0.02, 0.25, 0.02, 0.41, 0.0, 0.0, 0.37, 0.27, 0.04, 0.0, 0.01, 0.0, 0.0, 0.0, 0.0, 0.0, 0.0, 0.01, 0.0, 0.02, 0.0, 0.0, 0.01, 0.02, 0.0, 0.0, 0.0, 0.06, 0.04, 0.07, 0.08, 0.04], "other_optical_frequencies_cm-1": [39, 48, 65, 75, 98, 148, 181, 190, 282], "highest_polar_longitudinal_frequency_cm-1": 297}, "structure": {"cell": {"a": 7.635, "b": 18.838, "c": 5.633}, "sites": [["K", "4b", 0.25, 0.1825, 0], ["Cu", "4a", 0, 0, 0.2606], ["Cu", "4b", 0.25, 0.3926, 0.243], ["Ta", "4b", 0.25, 0.3902, 0.743], ["Se", "4b", 0.25, 0.2871, 0.492], ["Se", "4b", 0.25, 0.4972, 0.4941], ["Se", "8c", 0.0084, 0.1081, 0.4924]], "relaxed_in": "r²SCAN+rVV10", "starting_structure": "a measured one from the Crystallography Open Database"}, "ground_state": {"method": "r²SCAN+rVV10", "program": "dft", "energy_above_hull_meV_per_atom": 0, "magnetic_order": "none"}, "notes_on_the_results": {"notes": ["Of the 4.45 that the ions add to the mean permittivity, 1.46 comes from the vibration at 47 cm⁻¹ (kinetic energy 70% K, 18% Se and 12% Cu), 1.20 from that at 34 cm⁻¹ (61% Se, 22% K and 15% Cu) and 0.41 from that at 78 cm⁻¹ (86% K and 10% Se). The polar vibrations' mean frequency, weighted by what each adds and taken over inverse squares, is 48 cm⁻¹.", "The lowest optical vibration's kinetic energy is 61% Se, 22% K and 15% Cu, and the highest one's 57% Se and 37% Ta."]}, "run_times": {"this_property": ["r²SCAN+rVV10 finite-difference Γ-point phonons with their ground state (16 atoms, 48 k-points): 13 s on one H100 GPU.", "r²SCAN DFPT permittivity and Born charges with their ground state (16 atoms, 48 k-points, further k-points of its own for the field's response): 5 s on one H100 GPU.", "Together these used 18 s of an H100."]}}